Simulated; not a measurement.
{"formula": "PrTa3O9", "space_group": "P2_1/m", "property": "relaxed structure and formation energy", "method": {"name": "r²SCAN", "program": "our DFT code", "known_error": "On compounds of trivalent lanthanides with 4f in the core in our tests, it missed measured volumes by 1.5% and five formation enthalpies by 0.1 eV per atom on average. Its competing phases and elements may have used any of our builds. Put on one zero, their energies agreed within 0.13 meV per atom in nine of ten, but about one magnetic run in fifty ended in another state."}, "notes": ["A learned potential took the relaxation's first steps, and DFT finished it. No distortion of lower symmetry was looked for, except any that an order of spins or orbitals brings, so the crystal may be unstable against one.", "The values with spin–orbit coupling rest on a further run, with no atom moved. All the others leave it out. In our tests on six compounds, our DFT code and VASP differed by 0.01 eV per atom on average in the coupling's effect on the formation energy.", "The hull is built from a list of measured and predicted phases of these elements, in the same method. Most of those were relaxed by a learned potential and then loosely by DFT, which in a few left the potential's cell as it was.", "A label such as Ta1 counts that element's sites, in the structure's order.", "The formation energy is relative to double hcp Pr, bcc Ta and O₂ molecules.", "Pr is calculated as trivalent, with its 4f electrons held in the core, so their moment and levels are left out. Its PAW file is pslibrary's, regenerated with an added f projector that was set by agreement with VASP.", "Holding 4f in the core leaves false steps in formation energy from one lanthanide to the next. In our tests against measurement, and relative to La₂O₃, the sesquioxides in plain r²SCAN are bound too weakly by 0.4 eV for each Pr, 0.25 for Nd and 0.1 for Sm, and too strongly by up to 0.1 for Tb to Er and 0.2 for Tm. Gd's and Lu's, with 4f in the valence, are 0.15 and 0.2 too weak on that scale. The steps are smaller in alloys. The energy above the hull mostly cancels these steps. A frozen 4f shell overstates the lanthanides' contraction. In our r²SCAN tests against measured cells, insulators' volumes were typically 2% too large with Pr or Nd and 1 to 2% too small with Dy to Tm, against 0.5% too large with Y, La or Lu. Pr's filled 4f level can really lie above the anions' bands, and narrow the gap greatly. Pr₂O₃'s measured optical gap is 3.9 eV (quoted by Boust et al., arXiv:2110.00400), while in our test HSE06 gave 5.3 with Pr's 4f shell frozen.", "The gap in r²SCAN is usually too narrow, unless a real 4f level lies inside it.", "Its values with spin–orbit coupling are our DFT code's without it, plus the changes that VASP finds in r²SCAN, since our DFT code can't add it with our PAW files that hold 4f electrons in the core."], "values": {"formation_energy_eV_per_atom": -3.29, "energy_above_hull_meV_per_atom": 0, "band_gap_eV": 3.75, "gap_is_direct": false, "least_direct_gap_eV": 3.88, "density_g_per_cm3": 8.13, "volume_Å3_per_atom": 13.0, "magnetic_order_without_4f_moments": "none", "formation_energy_with_spin_orbit_eV_per_atom": -3.268, "band_gap_with_spin_orbit_eV": 3.69, "least_direct_gap_with_spin_orbit_eV": 3.81, "dimensions_of_bonding": 3, "is_polar": false, "nearest_neighbours_Å": {"Ta–O": 1.84, "Pr–O": 2.46}, "neighbours": {"Pr": "8 O at 2.46 to 2.53 Å [1 more O at 3.31 Å]", "Ta1 and Ta2": "6 O at 1.84 to 2.20 Å [TaO₆ octahedron, uneven bonds, angles 77 to 106°]", "O1 and O6": "2 Ta at 1.84 to 1.99 Å (150 to 152° apart)", "O2, O3 and O4": "2 Ta at 1.96 to 2.01 Å (133 to 154° apart) and 1 Pr at 2.50 to 2.53 Å", "O5": "2 Ta at 2.01 and 2.20 Å (103° apart) and 2 Pr at 2.46 and 2.53 Å"}, "shortest_distances_of_other_pairs_Å": {"Ta–Ta": 3.3, "Pr–Ta": 3.51, "Pr–Pr": 3.96}, "lowest_mixture_of_other_formulas": [{"formula": "PrTa7O19", "space_group": "P-6c2", "share_of_atoms": 0.692, "formation_energy_eV_per_atom": -3.198, "structure_is_from": "the Materials Project"}, {"formula": "PrTaO4", "space_group": "P2/c", "share_of_atoms": 0.308, "formation_energy_eV_per_atom": -3.473, "structure_is_by_analogy": true}], "energy_above_that_mixture_meV_per_atom": -7}, "measured": ["Measured at an unlisted temperature: a = 5.405 Å, b = 7.568 Å, c = 8.196 Å and β = 92.38° (Schaffrath et al., Zeitschrift für anorganische und allgemeine Chemie 565, 54, 1988; COD 1540897). The relaxed volume is 0.9% larger. In the measured cell, the relaxed fractional coordinates put every atom within 0.06 Å of its measured place.", "Measured: volume 12.88 Å³/atom (diffraction)."], "structure": {"cell": {"a": 5.44, "b": 7.571, "c": 8.215, "beta": 92.42}, "sites": [["Pr", "2e", 0.0331, 0.25, 0.4337], ["Ta", "2a", 0, 0, 0], ["Ta", "4f", 0.4743, 0.0072, 0.6995], ["O", "2e", 0.0831, 0.25, 0.9856], ["O", "2e", 0.3565, 0.25, 0.6623], ["O", "2e", 0.4452, 0.25, 0.3115], ["O", "4f", 0.1561, 0.5535, 0.7876], ["O", "4f", 0.2681, 0.5367, 0.4672], ["O", "4f", 0.316, 0.5476, 0.1223]], "relaxed_in": "r²SCAN", "before_relaxation": {"source": "a measured one from the Crystallography Open Database", "space_group": "P2_1/m", "cell": {"a": 5.405, "b": 7.568, "c": 8.196, "beta": 92.38}, "sites": [["Pr", "2e", 0.0335, 0.25, 0.4359], ["Ta", "2a", 0, 0, 0], ["Ta", "4f", 0.4738, 0.0073, 0.6996], ["O", "2e", 0.0821, 0.25, 0.9881], ["O", "2e", 0.3623, 0.25, 0.659], ["O", "2e", 0.4506, 0.25, 0.3054], ["O", "4f", 0.1548, 0.555, 0.7871], ["O", "4f", 0.2698, 0.5367, 0.4684], ["O", "4f", 0.3191, 0.5404, 0.1228]]}}, "notes_on_the_results": {"notes": ["Through its 8 O, Pr shares edges with 2 Pr and 6 Ta, and corners with 4 Ta. Through its 6 O, Ta1 shares corners with 2 Pr and 6 Ta (Ta–O–Ta 133 to 152°). Through its 6 O, Ta2 shares edges with 3 Pr and 1 Ta, and corners with 1 Pr and 4 Ta (Ta–O–Ta 133 to 154°).", "Another structure of this formula, one built by analogy with a form of CeTa₃O₉, in space group C2/m, lies 8 meV per atom above the crystal.", "The relaxed crystal is itself among the listed phases, one from the Materials Project, and the Materials Project or the COD lists a sample in its space group.", "No moments survive from a start with parallel spins.", "The band gap is indirect, from a point near k = (0.16, 0.33, −0.15) to the zone-boundary point k = (0, 0, 0.5). The least direct gap lies at the zone-boundary point k = (0, 0, 0.5). Here k is in the reciprocal axes of the conventional cell.", "In VASP's r²SCAN, the gap with spin–orbit coupling is 3.68 eV, against 3.75 eV without it."]}, "run_times": {"relaxation_and_ground_state": ["The learned potential PET-OMat, first guess at the structure, which DFT may not use (26 atoms): 9 s on 4 vCPUs (AMD EPYC).", "Our DFT code, r²SCAN single point, 2 runs (26 atoms): 15 s (112 k-points) and 18 s (24 k-points, spin-polarised) on 4 vCPUs.", "Our DFT code, r²SCAN relaxation (26 atoms, 24 k-points, 6 steps): 25 s on 4 vCPUs (Intel Xeon 6975P-C).", "Our DFT code, r²SCAN single point with band energies (26 atoms, 24 k-points, bands at 74 k-points): 3 s on one H100 GPU.", "Our DFT code, r²SCAN single point with band energies, 2 runs (26 atoms, 24 k-points): 9 s (bands at 15 k-points) and 26 s (bands at 36 k-points) on 4 vCPUs (AMD EPYC)."]}}